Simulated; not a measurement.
{"formula": "Co3O4", "space_group": "Fd-3m", "property": "relaxed structure and ground state", "method": {"name": "r²SCAN0", "program": "dft", "in_general": "The crystal is relaxed with density functional theory in a plane-wave PAW code, using r²SCAN0, a hybrid of r²SCAN with a quarter of exact exchange, with spin. DFT starts from a learned potential's guess (PET-MAD or PET-OMat) where that lies near the starting structure, and from the starting structure too where the guess goes far. A few collinear magnetic orders are tried wherever a moment survives, and the relaxation keeps the starting symmetry unless such an order lowers it. All this is at 0 K, for perfectly ordered crystals, without zero-point energy, spin–orbit coupling, a Hubbard U or long-range dispersion forces. Here r²SCAN relaxes each crystal first and searches its magnetic orders. r²SCAN0 then relaxes it again on a coarser k-mesh, and its energy is corrected to the usual mesh by the change that r²SCAN shows between the two. In HSE06, where we tested it, that leaves an error of about 2 meV per atom in an insulator, and up to 20 in a metal. Where both functionals give a crystal no moments and a gap of over 0.15 eV, and r²SCAN shows that the coarser mesh displaces its structure, that is corrected in the same way.", "caveats": ["The hcp Co that was compared keeps the crystal's symmetry. In our tests in HSE06, a state of its d orbitals with lower symmetry lay up to 0.11 eV per atom below that, though still above fcc Co."]}, "notes": ["The hcp Co that was compared keeps the crystal's symmetry. In our tests in HSE06, a state of its d orbitals with lower symmetry lay up to 0.11 eV per atom below that, though still above fcc Co."], "values": {"volume_Å3_per_atom": 9.26, "density_g_per_cm3": 6.17, "formation_energy_eV_per_atom": -1.692, "band_gap_eV": 4.73, "least_direct_gap_eV": 4.78, "magnetic_order": "antiferromagnetic", "net_spin_moment_μB_per_formula_unit": 0.0, "largest_atomic_spin_moment_μB": 2.51}, "structure": {"origin_choice": 2, "cell": {"a": 8.033}, "sites": [["Co", "8a", 0.125, 0.125, 0.125], ["Co", "16d", 0.5, 0.5, 0.5], ["O", "32e", 0.2643, 0.2643, 0.2643]], "relaxed_in": "r²SCAN0", "starting_structure": "a measured one from the Crystallography Open Database", "before_relaxation": {"space_group": "Fd-3m", "origin_choice": 2, "cell": {"a": 8.082}, "sites": [["Co", "8a", 0.125, 0.125, 0.125], ["Co", "16d", 0.5, 0.5, 0.5], ["O", "32e", 0.2627, 0.2627, 0.2627]]}}, "measured": ["Measured at 301 K: a = 8.082 Å (Physics and Chemistry of Minerals 17, 168, 1990; COD 9005887). The relaxed volume is 1.8% smaller. In the measured cell, the relaxed fractional coordinates put every atom within 0.03 Å of its measured place."], "notes_on_the_results": {"notes": ["Relaxed Co₃O₄: space group Fd-3m, 14 atoms in the primitive cell, 9.26 Å³ per atom, 6.17 g/cm³", "Neighbours: Co1 has 4 O at 1.94 Å [CoO₄ tetrahedron]. Co2 has 6 O at 1.90 Å [CoO₆ octahedron, angles 83 to 97°]. O has 4 Co (3 at 1.90 and 1 at 1.94 Å). The shortest Co–Co distance is 2.84 Å.", "Formation energy: −1.692 eV per atom, from hcp Co (space group P6_3/mmc, antiferromagnetic in the lowest state that our search found in r²SCAN0, unlike the real metal) and O₂ molecules.", "Magnetism: antiferromagnetic, with no net moment. Spins are opposed in 3/4 of the Co1–Co1 pairs at 3.48 Å. The spins form (111) layers 1.2 to 3.5 Å apart, two up and two down. The moments within atomic spheres, whose radii are about 0.4 of each atom's shortest bond and so grow with it, are Co1 ±2.51, O ±0.04 μB. r²SCAN searched the magnetic orders from 11 collinear starts, and its best with opposed spins was then relaxed in r²SCAN0, as were parallel spins. In r²SCAN0 it lies 25 meV per magnetic atom below them. In r²SCAN itself, the best order with opposed spins lies 22 meV per magnetic atom below parallel spins.", "r²SCAN had relaxed the crystal to 9.30 Å³ per atom.", "Band gap (r²SCAN0): 4.73 eV, indirect. The least direct gap is 4.78 eV. That is in the zone of the magnetic cell, which is twice as large as the crystal's primitive cell and folds its bands. On this structure r²SCAN's gap is 1.33 eV, and its least direct gap is 1.38 eV."]}, "run_times": {"this_calculation": ["r²SCAN single point, 17 runs: from 3 s (14 atoms, 4×4×4 k-mesh, light settings) to 69 s (14 atoms, 5×5×5 k-mesh, spin-polarised, light settings) on 4 vCPUs, summing to 6.6 min.", "r²SCAN single point, 2 runs (28 atoms, spin-polarised): 25 s (196 k-points) and 74 s (256 k-points) on 16 vCPUs.", "r²SCAN relaxation (14 atoms, 4×4×4 k-mesh, spin-polarised, 4 steps): 30 s on 4 vCPUs (Intel Xeon).", "r²SCAN0 single point, 2 runs (28 atoms, 32 k-points, spin-polarised): 3.6 to 8.3 min each on 32 vCPUs (Intel Xeon).", "r²SCAN0 single point, 2 runs (14 atoms, 4×4×4 k-mesh, spin-polarised): 50 to 68 s each on 16 vCPUs (AMD EPYC).", "PBEsol+U single point, 4 runs (spin-polarised): from 5 s (14 atoms, 3×3×3 k-mesh) to 24 s (28 atoms, 16 k-points) on 4 vCPUs, summing to 58 s.", "PBEsol+U search for the lowest filling of the orbitals, 2 runs (spin-polarised, light settings): 48 s (14 atoms, 3×3×3 k-mesh) and 1.9 min (28 atoms, 16 k-points) on 4 vCPUs (Intel Xeon).", "r²SCAN0 relaxation (28 atoms, 32 k-points, spin-polarised, 4 steps): 9.2 min on 32 vCPUs (Intel Xeon).", "r²SCAN0 relaxation (14 atoms, 4×4×4 k-mesh, spin-polarised, 4 steps): 1.9 min on 16 vCPUs (AMD EPYC).", "r²SCAN single point with band energies, 3 runs (28 atoms, 196 k-points, spin-polarised): from 31 s (bands at 31 k-points) to 36 s (bands at 29 k-points) on 16 vCPUs (AMD EPYC), summing to 1.7 min.", "r²SCAN0 single point with band energies (28 atoms, 32 k-points, bands at 2 k-points, spin-polarised): 14 min on 16 vCPUs (Intel Xeon).", "Together these used 18 vCPU-hours."]}}